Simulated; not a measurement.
{"material": "amorphous As₃₆Ge₅Se₅₉", "nominal_atomic_percent": {"As": 36.0, "Ge": 5.0, "Se": 59.0}, "how_its_cells_were_made": "A learned potential (a NEP) cooled 6 melts of about 100 atoms (starting temperature 1200 K) at 0.7 K/ps, under 0.3 GPa, and another, PET-MAD, annealed them. VASP, in r²SCAN+rVV10 without spin, then relaxed each glass's atoms and volume at 0 K. The melts were cooled under a load, which was chosen to bring six trial glasses near their measured densities. So fast a quench leaves more disorder than a real glass has, and the composition may really crystallise or unmix.", "cell": "Number 2 of 6. One cell's values scatter about the glass's.", "atoms_in_the_cell": {"As": 36, "Ge": 5, "Se": 59}, "structure": {"method": "A learned potential's quench, last relaxed in r²SCAN+rVV10 by our DFT code.", "cubic_cell_side_angstrom": 14.292, "positions_angstrom": {"As": [[10.49, 1.27, 0.46], [14.1, 7.47, 8.97], [7.19, 7.85, 5.44], [4.88, 12.11, 11.3], [7.6, 8.77, 12.84], [3.86, 2.12, 8.69], [7.58, 13.44, 12.92], [1.57, 11.65, 10.59], [8.8, 1.67, 10.65], [7.24, 8.08, 1.99], [1.98, 12.95, 13.95], [1.14, 12.52, 6.18], [3.3, 8.65, 9.5], [5.01, 2.93, 1.42], [12.43, 12.95, 1.15], [12.24, 12.14, 5.05], [13.6, 5.09, 4.61], [1.97, 1.75, 6.12], [7.96, 2.54, 7.11], [12.85, 8.16, 1.76], [13.99, 1.68, 13.69], [0.78, 4.56, 1.21], [5.91, 2.86, 11.5], [2.18, 4.15, 13.41], [7.26, 6.86, 8.91], [10.34, 10.11, 11.17], [4.66, 7.41, 13.83], [9.59, 7.31, 8.24], [11.92, 4.57, 0.48], [3.6, 4.13, 3.09], [12.39, 10.6, 9.84], [0.19, 12.0, 2.24], [12.72, 7.47, 12.34], [7.68, 10.52, 7.5], [1.17, 7.48, 6.77], [0.19, 9.3, 5.18]], "Ge": [[12.13, 4.97, 7.44], [6.75, 1.26, 4.04], [5.99, 10.69, 4.51], [10.54, 12.43, 8.0], [7.59, 12.37, 2.41]], "Se": [[2.09, 10.72, 4.84], [5.16, 8.46, 4.29], [10.16, 7.75, 10.57], [11.78, 1.99, 12.77], [1.99, 10.39, 8.51], [14.24, 7.38, 14.23], [9.88, 3.51, 1.2], [3.13, 13.47, 10.32], [4.01, 2.98, 6.42], [8.93, 7.78, 0.3], [3.41, 2.17, 14.05], [14.14, 13.69, 12.95], [1.55, 7.36, 10.6], [8.37, 12.3, 8.99], [1.7, 13.82, 1.89], [6.93, 0.47, 6.27], [13.82, 5.13, 9.12], [6.17, 6.9, 12.02], [11.41, 10.23, 7.66], [12.29, 6.78, 5.89], [6.52, 5.99, 6.78], [5.68, 9.62, 14.1], [3.1, 13.85, 6.0], [10.01, 4.95, 8.51], [6.52, 1.02, 10.01], [10.51, 13.55, 5.93], [1.43, 1.95, 8.47], [5.23, 12.1, 2.78], [0.82, 2.89, 11.9], [12.08, 13.02, 9.73], [9.26, 3.18, 5.16], [11.49, 6.22, 2.24], [5.6, 11.45, 6.72], [8.04, 3.94, 10.95], [13.98, 13.79, 4.64], [2.71, 5.94, 1.74], [8.52, 0.2, 2.84], [11.27, 11.66, 2.91], [1.43, 5.36, 5.78], [12.39, 0.88, 2.06], [3.45, 7.54, 7.34], [12.66, 3.22, 5.96], [5.79, 6.24, 1.34], [11.72, 9.58, 13.09], [9.8, 1.62, 8.37], [3.18, 10.49, 12.0], [4.25, 4.04, 10.03], [11.13, 5.72, 12.8], [4.65, 1.06, 2.93], [6.65, 9.17, 9.24], [8.46, 11.81, 0.28], [7.78, 1.36, 13.63], [7.25, 3.57, 3.99], [0.5, 7.86, 3.28], [1.1, 10.82, 0.27], [8.32, 10.76, 4.03], [5.21, 13.31, 13.34], [8.42, 6.78, 3.67], [1.5, 2.94, 2.88]]}}, "density": {"method": "The volume that VASP's r²SCAN+rVV10 gave after the learned potential's quench.", "known_error": "It was about 4% under the measured density in 32 chalcogenide glasses and films.", "g_per_cm3": 4.39}, "thermal_conductivity": {"method": "Calculated by the harmonic theory of Allen and Feldman, in r²SCAN+rVV10 without spin, by our plane-wave PAW DFT code. That relaxed the cell's atoms again at its volume, to 0.003 eV/Å, and found its force constants by perturbation theory, at 300 eV and Γ. They were interpolated to 4×4×4 wavevectors, with the long-ranged forces of the Born charges. A mode's diffusivity sums its couplings to the others by the heat flux, and we gave that sum's delta function a Gaussian's standard deviation of 0.39 meV, which is four spacings of the lower half of the modes. The modes have Bose–Einstein statistics, and the structure is frozen at every temperature. Anharmonicity, the long free paths of sound waves, any electrons' heat and a film's interfaces are left out.", "known_error": "It usually reads low, and it failed its check on changes. For about 35 chalcogenide glasses and films at room temperature, it gave a median of about 0.75 of the measured value, and 0.6 to 1.15 for eight in ten. Most bulk selenides read about 0.7, as did Ge₂Sb₂Te₅, the best-measured film, while one laboratory's films and two Te-rich glasses mostly read high. It followed the changes among bulk Ge–Ga–Se glasses, but among like tellurides it did worse than assuming none. Other temperatures are unchecked, and many such glasses soften or crystallise below 600 K.", "at_300_k_w_per_m_k": 0.135, "along_x_y_and_z_at_300_k_w_per_m_k": [0.126, 0.128, 0.15], "by_temperature_w_per_m_k": {"100 K": 0.12, "150 K": 0.128, "200 K": 0.132, "250 K": 0.133, "300 K": 0.135, "400 K": 0.136, "500 K": 0.136, "600 K": 0.136}}, "dielectric_response": {"method": "Perturbation theory in r²SCAN+rVV10 by our DFT code, on one shifted k-point, with the ions' part from the harmonic modes at Γ. One soft mode can dominate that part in a cell.", "known_error": "These weren't checked against measurements, and defect levels in a quenched cell's gap can inflate them. In 99 chalcogenide cells the electronic constant was a median 6% above that of a method in VASP, and the static one 9%.", "electronic_dielectric_constant": 8.0, "static_dielectric_constant": 12.2, "mean_born_charges_e": {"As": 1.61, "Ge": 2.44, "Se": -1.19}}, "run_times": ["r²SCAN+rVV10 relaxation, perturbation theory with a field and Allen–Feldman sums in our DFT code (100 atoms): 1,135 s on 16 vCPUs (AMD EPYC)."]}